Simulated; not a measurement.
{"formula": "K4Al3Si3O12", "space_group": "P-43n", "property": "relaxed structure and formation energy", "method": {"name": "r²SCAN", "program": "dft", "known_error": "On oxides and halides in our tests, it missed measured formation enthalpies by 0.07 eV per atom and volumes by 1% on average. Its competing phases and elements may have used any of our builds. Put on one zero, their energies agreed within 0.13 meV per atom in nine of ten, but about one magnetic run in fifty ended in another state."}, "notes": ["The formation energy is relative to bcc K, fcc Al, diamond Si and O₂ molecules.", "Our list of phases has no other structure of this formula, so none was compared.", "r²SCAN can choose the wrong magnetic order, or give one to a crystal that really has none."], "values": {"formation_energy_eV_per_atom": -2.881, "energy_above_hull_meV_per_atom": 15, "cohesive_energy_eV_per_atom": 5.71, "band_gap_eV": 0.66, "gap_is_direct": false, "least_direct_gap_eV": 0.85, "density_g_per_cm3": 2.14, "volume_Å3_per_atom": 18.12, "magnetic_order": "antiferromagnetic", "kind_of_order_is_decided_in_this_method": true, "net_moment_μB_per_formula_unit": 0.0, "dimensions_of_bonding": 3, "is_polar": false, "nearest_neighbours_Å": {"Si–O": 1.62, "Al–O": 1.74, "K–O": 2.75}, "neighbours": {"K": "6 O (3 at 2.75 and 3 at 2.91 Å)", "Al": "4 O at 1.74 Å [AlO₄ tetrahedron]", "Si": "4 O at 1.62 Å [SiO₄ tetrahedron]", "O": "1 Si at 1.62 Å, 1 Al at 1.74 Å (Si–O–Al 154°) and 2 K at 2.75 and 2.91 Å"}, "shortest_distances_of_other_pairs_Å": {"Al–Si": 3.28, "K–Al": 3.44, "K–Si": 3.44}, "lowest_mixture_of_other_formulas": [{"formula": "KAlSiO4", "space_group": "P31c", "share_of_atoms": 0.764, "formation_energy_eV_per_atom": -3.024, "structure_is_from": "the Materials Project"}, {"formula": "KAlO2", "space_group": "Pbca", "share_of_atoms": 0.109, "formation_energy_eV_per_atom": -2.811, "structure_is_from": "the Materials Project"}, {"formula": "K2SiO3", "space_group": "Cmce", "share_of_atoms": 0.109, "formation_energy_eV_per_atom": -2.538, "structure_is_by_analogy": true}, {"formula": "KSi", "space_group": "P-43n", "share_of_atoms": 0.018, "formation_energy_eV_per_atom": -0.142, "structure_is_from": "the Materials Project"}], "energy_above_that_mixture_meV_per_atom": 15}, "structure": {"cell": {"a": 9.272}, "sites": [["K", "8e", 0.1849, 0.1849, 0.1849], ["Al", "6c", 0.25, 0.5, 0], ["Si", "6d", 0.25, 0, 0.5], ["O", "24i", 0.0227, 0.3558, 0.6536]], "relaxed_in": "r²SCAN", "before_relaxation": {"source": "a calculated one from the Materials Project", "space_group": "P-43n", "cell": {"a": 9.36}, "sites": [["K", "8e", 0.1829, 0.1829, 0.1829], ["Al", "6c", 0.25, 0.5, 0], ["Si", "6d", 0.25, 0, 0.5], ["O", "24i", 0.0243, 0.3561, 0.6532]]}}, "notes_on_the_results": {"notes": ["DFT reaches this structure both by itself and after a learned potential has taken the relaxation's first steps. No distortion of lower symmetry was looked for, except any that an order of spins or orbitals brings, so the crystal may be unstable against one.", "The hull is built from a list of measured and predicted phases of these elements, in the same method. Most of those were relaxed by a learned potential and then loosely by DFT, which in a few left the potential's cell as it was. Unlike the crystal, the competing phases and elements weren't searched for opposed orders of spins that no one atom holds, which could lower some of them.", "Through its 4 O, Al shares corners with 4 Si. Through its 4 O, Si shares corners with 4 Al. That count leaves out K.", "The K₂SiO₃ in the mixture lies 5 meV per atom below a measured form, which is in space group P2_1/c (COD 1530995).", "The relaxed crystal is itself among the listed phases, one from the Materials Project, and the Materials Project or the COD lists a sample in its space group.", "Each spin is spread over several atoms or lies between them. The spin density's absolute value adds up to 0.89 μB per formula unit, and the moments within atomic spheres, without their signs, to 0.05. The state that counts as parallel spins has a net moment of 1.00 μB per formula unit.", "The band gap is indirect, from R to X. The least direct gap lies at X."]}, "run_times": {"relaxation_and_ground_state": ["The learned potential PET-MAD, first guess at the structure, which DFT may not use (44 atoms): 27 s on 4 vCPUs (AMD EPYC).", "r²SCAN single point, 28 runs: from 15 s (44 atoms, 32 k-points, spin-polarised, light settings) to 6.9 min (88 atoms, 4×4×4 k-mesh, spin-polarised) on 16 vCPUs, summing to 26 min.", "r²SCAN single point (44 atoms, 32 k-points, light settings): 23 s on 4 vCPUs (AMD EPYC).", "r²SCAN relaxation, 4 runs (44 atoms): from 28 s (54 k-points, 5 steps) to 37 s (32 k-points, spin-polarised, 6 steps) on 16 vCPUs (AMD EPYC), summing to 2.2 min.", "r²SCAN single point with band energies, 2 runs (44 atoms, 108 k-points, spin-polarised): 2.1 min (bands at 6 k-points) and 2.4 min (bands at 18 k-points) on 16 vCPUs (Intel Xeon).", "Together these used 8.9 vCPU-hours."]}}